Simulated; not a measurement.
{"formula": "Bi5In2O12", "space_group": "C2/m", "property": "band gap", "method": {"name": "HSE06, without phonons or spin–orbit coupling", "program": "dft", "known_error": "In our tests HSE06 and r²SCAN disagreed on which magnets are half-metals, as on Co₂MnSi and Co₂FeSi, and we have no test of one spin's gap against measurement."}, "notes": ["HSE06 exaggerates a metal's splitting of the spins, and can make a half-metal of one that really has no such gap, or no moments.", "The calculation keeps the crystal's symmetry, so it could miss a gap that needs orbitals or charges to order, or atoms to pair.", "The remaining notes are on the crystal's structure and ground state.", "Without a U, r²SCAN can turn an insulating oxide or halide with moments into a metal.", "r²SCAN can give a metal moments that are too large, or that the real one lacks, and can choose the wrong order."], "caution": "The crystal's structure or ground state is in some doubt; see the notes after the results.", "values": {"band_gap_eV": 0.0, "gap_of_one_spin_eV": 1.89, "sizes_of_the_largest_moments_within_atomic_spheres_μB": {"O": 0.17}}, "structure": {"cell": {"a": 12.326, "b": 6.49, "c": 7.149, "beta": 105.92}, "sites": [["Bi", "2a", 0, 0, 0], ["Bi", "4i", 0.3063, 0, 0.6473], ["Bi", "4i", 0.309, 0, 0.1374], ["In", "4h", 0, 0.2412, 0.5], ["O", "4i", 0.0208, 0, 0.3101], ["O", "4i", 0.4944, 0, 0.6993], ["O", "8j", 0.1376, 0.2136, 0.0408], ["O", "8j", 0.1776, 0.2946, 0.6026]], "relaxed_in": "r²SCAN", "starting_structure": "a calculated one from the Alexandria database"}, "ground_state": {"method": "r²SCAN", "program": "dft", "energy_above_hull_meV_per_atom": 85, "band_gap_eV": 0.0, "band_gap_with_spin_orbit_eV": 0.0, "magnetic_order": "ferromagnetic", "kind_of_order_is_decided_in_this_method": false}, "notes_on_the_results": {"notes": ["The valence and conduction bands overlap, by at least 0.35 eV.", "It is a half-metal in HSE06: the majority spin has a gap of 1.89 eV, with the Fermi level about 0.4 eV above the gap's lower edge.", "In r²SCAN it isn't a half-metal.", "The remaining notes are on the crystal's structure and ground state.", "The magnetic order is undecided, since the lowest states are too close to rank with confidence.", "By the formula's charges, its Bi has a partly filled s shell, so in the real crystal those ions may split into two valences, and have no moments. In our tests the lowest forms of BaBiO₃, SrBiO₃ and BiO₂ had two Bi sites and no moments."]}, "run_times": {"this_property": ["HSE06 single point with band energies (19 atoms, 75 k-points, bands at 15 k-points, spin-polarised): 15 min on 16 vCPUs (AMD EPYC)."]}}